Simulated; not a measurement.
{"material": "amorphous Hf₀.₈Al₀.₂O₁.₉ on Si₃Ge", "family": "amorphous insulators on silicon, germanium and other cubic channels", "design": {"channel": "Si3Ge", "host": "Hf", "guest": "Al", "share": 0.2, "nitrogen": 0}, "what": "one periodic stack of amorphous Hf₀.₈Al₀.₂O₁.₉ and Si₃Ge(001), with two interfaces", "formula": "Al8Hf32Ge24O92Si64", "method": "A stack is periodic, with two abrupt interfaces on Si₃Ge(001), and has no native oxide, interlayer, hydrogen or fixed charge. The insulator has just enough extra anions to take the electrons of the faces' cut bonds. The channel is an unstrained, ordered cell of eight atoms, and not a random alloy. The insulator was melted and quenched between the faces by the learned potential PET-MAD, with every mass set to 25 u, under restraints that keep the channel whole, its back bonds free of anions, the anions apart and the film unpolarised. Then r²SCAN relaxed it for up to about eight steps at one k-point, with the channel's inner planes held, and lined up the two sides by the potentials at their atoms. The insulator's edges are medians over 6 cells of the glass alone, which PET-MAD quenched and r²SCAN relaxed. They are from PBE0 with 1/ε∞ of exact exchange, in one snapshot of PET-MAD's zero-point and 300 K vibrations. The channel's edges are HSE06's at r²SCAN's lattice, with the valence edge raised as spin–orbit coupling raises r²SCAN's. The code is our DFT code, but for the channel's lattice and spin–orbit shift and the glass's ε∞, which are VASP's.", "check_against_measurements": {"summary": "This method failed its check, against internal photoemission from one group on 12 channels and photoemission from seven groups on silicon. Between channels, a change in the insulator's conduction edge over the channel's valence edge was 0.68 eV off (root mean square), where 0.5 was allowed and predicting no change gives 0.70. A change of insulator was 0.69 eV off for electrons, against 0.64, and 0.87 for holes, against 0.92. Without silica, both were about twice as far off as predicting no change. Against internal photoemission, the conduction edges of insulators other than silica lay 0.5 eV too low on silicon, on average, and 0.5 eV too high on germanium. Barriers for holes were 0.7 eV too high on average, and Al₂O₃'s and HfO₂'s on silicon 0.9 to 2.3 eV too high. Nine of the alloy channels weren't compared, SiGe among them. The channel's gap, which the barrier for electrons subtracts, is unchecked, as are the density, the permittivity and the bonds.", "properties": {}}, "caveats": ["The potential feels no long-range field, and it sets where the ions near the interface end up, and so the interface's dipole. Melting eight pairs again in r²SCAN moved their mean barriers by up to 0.7 eV, and the standard errors leave that out.", "A stack has a gap if r²SCAN gives it over 0.3 eV at its one k-point. The others are averaged in, and the mean is unsound if they are the majority.", "By our own rule, a cell is partly crystallised if its cations' strongest Bragg peak is over half a perfect crystal's. Glassy ones have 0.15 to 0.4 of it, and some lie between.", "The hybrid's gaps of these glasses can miss those of real films by about 2 eV either way. Silica's is 9.9 eV against a measured 8.9 (Afanas'ev and Stesmans, 2000)."], "against_photoemission": "This very pair wasn't compared. In the check's HfO₂ on Si, the insulator's conduction edge over the channel's valence edge is 0.65 eV below the median of 3 series of measurements (whose values span 0.1 eV), and the barrier for holes is 1.12 eV above the median of 6 series of measurements (whose values span 0.6 eV). In the check's Hf₀.₉Si₀.₁O₂ on Si, the insulator's conduction edge over the channel's valence edge is 0.25 eV below one group's measured value, and the barrier for holes is 0.63 eV above one group's measured value. This design may miss by another amount.", "this_stack": {"electron_barrier_ev": 1.157, "hole_barrier_ev": 4.318, "r2scan_gap_at_one_k_point_ev": 1.051}, "mean_of_all_stacks": {"electron_barrier_ev": 1.538, "hole_barrier_ev": 3.936, "percent_with_a_gap": 100.0}, "partly_crystallised": false, "strongest_bragg_peak_of_the_cations": 0.223, "mean_atom_of_the_channel_faces": {"bonds_to_insulator_anions": 2.0, "bonds_to_insulator_cations": 0.0, "bonds_along_the_face": 0.0, "share_with_under_four_bonds": 0.0}, "largest_force_left_ev_angstrom": 0.068, "quench_ps": 13.8, "structure_from_learned_potential": {"lattice_angstrom": [[10.99, 0.0, 0.0], [0.0, 10.99, 0.0], [0.0, 0.0, 30.594]], "sites_fractional": [["Si", 0.0193, 0.0233, 0.4546], ["Si", 0.2356, 0.2198, 0.4536], ["Si", 0.0238, 0.525, 0.4429], ["Si", 0.224, 0.7331, 0.4577], ["Si", 0.5092, 0.0374, 0.453], ["Si", 0.7311, 0.2218, 0.4426], ["Si", 0.517, 0.538, 0.4518], ["Si", 0.7326, 0.7321, 0.4544], ["Ge", 0.1318, 0.3688, 0.4066], ["Si", 0.3727, 0.128, 0.4033], ["Ge", 0.1235, 0.877, 0.4098], ["Si", 0.375, 0.6402, 0.4079], ["Ge", 0.617, 0.3793, 0.4075], ["Si", 0.8805, 0.1187, 0.4032], ["Ge", 0.617, 0.8765, 0.4115], ["Si", 0.8746, 0.6349, 0.4046], ["Si", 0.0012, 0.2502, 0.3598], ["Ge", 0.2498, 0.9971, 0.3601], ["Si", 0.0011, 0.7552, 0.3602], ["Ge", 0.2559, 0.5028, 0.3613], ["Si", 0.4977, 0.2532, 0.3596], ["Ge", 0.7481, 0.9938, 0.3607], ["Si", 0.4994, 0.7556, 0.361], ["Ge", 0.7505, 0.5011, 0.3605], ["Si", 0.1236, 0.1264, 0.3143], ["Si", 0.3764, 0.3736, 0.3143], ["Si", 0.1236, 0.6264, 0.3143], ["Si", 0.3764, 0.8736, 0.3143], ["Si", 0.6236, 0.1264, 0.3143], ["Si", 0.8764, 0.3736, 0.3143], ["Si", 0.6236, 0.6264, 0.3143], ["Si", 0.8764, 0.8736, 0.3143], ["Si", 0.9986, 0.0014, 0.2704], ["Si", 0.2514, 0.2486, 0.2704], ["Si", 0.9986, 0.5014, 0.2704], ["Si", 0.2514, 0.7486, 0.2704], ["Si", 0.4986, 0.0014, 0.2704], ["Si", 0.7514, 0.2486, 0.2704], ["Si", 0.4986, 0.5014, 0.2704], ["Si", 0.7514, 0.7486, 0.2704], ["Ge", 0.1236, 0.3736, 0.2255], ["Si", 0.3764, 0.1264, 0.2255], ["Ge", 0.1236, 0.8736, 0.2255], ["Si", 0.3764, 0.6264, 0.2255], ["Ge", 0.6236, 0.3736, 0.2255], ["Si", 0.8764, 0.1264, 0.2255], ["Ge", 0.6236, 0.8736, 0.2255], ["Si", 0.8764, 0.6264, 0.2255], ["Si", 0.9986, 0.2486, 0.1796], ["Ge", 0.2514, 0.0014, 0.1796], ["Si", 0.9986, 0.7486, 0.1796], ["Ge", 0.2514, 0.5014, 0.1796], ["Si", 0.4986, 0.2486, 0.1796], ["Ge", 0.7514, 0.0014, 0.1796], ["Si", 0.4986, 0.7486, 0.1796], ["Ge", 0.7514, 0.5014, 0.1796], ["Si", 0.1236, 0.1264, 0.1347], ["Si", 0.3764, 0.3736, 0.1347], ["Si", 0.1236, 0.6264, 0.1347], ["Si", 0.3764, 0.8736, 0.1347], ["Si", 0.6236, 0.1264, 0.1347], ["Si", 0.8764, 0.3736, 0.1347], ["Si", 0.6236, 0.6264, 0.1347], ["Si", 0.8764, 0.8736, 0.1347], ["Si", 0.9975, 0.9996, 0.0919], ["Si", 0.2567, 0.2447, 0.0933], ["Si", 0.998, 0.5032, 0.0909], ["Si", 0.2537, 0.7464, 0.0899], ["Si", 0.5047, 0.9959, 0.0897], ["Si", 0.7516, 0.2456, 0.0895], ["Si", 0.5034, 0.4963, 0.0884], ["Si", 0.7534, 0.7475, 0.0896], ["Ge", 0.1262, 0.3696, 0.0521], ["Si", 0.3817, 0.1242, 0.0479], ["Ge", 0.1147, 0.8652, 0.0483], ["Si", 0.3858, 0.6322, 0.0441], ["Ge", 0.6201, 0.3537, 0.0413], ["Si", 0.877, 0.1211, 0.0458], ["Ge", 0.6285, 0.8707, 0.0425], ["Si", 0.8798, 0.6259, 0.0436], ["Si", 0.0281, 0.226, 0.0081], ["Ge", 0.2306, 0.0144, 0.0092], ["Si", 0.9799, 0.7705, 0.9975], ["Ge", 0.2703, 0.4779, 0.0076], ["Si", 0.4669, 0.2523, 0.994], ["Ge", 0.7695, 0.9842, 0.9947], ["Si", 0.5355, 0.7233, 0.9963], ["Ge", 0.7405, 0.501, 0.0005], ["O", 0.1796, 0.3353, 0.6532], ["Al", 0.4362, 0.1801, 0.8908], ["O", 0.8402, 0.6953, 0.6973], ["O", 0.8285, 0.8508, 0.7757], ["O", 0.0575, 0.7155, 0.9576], ["O", 0.0407, 0.5689, 0.7942], ["O", 0.8066, 0.7411, 0.6036], ["Hf", 0.4618, 0.7416, 0.8879], ["O", 0.1277, 0.6204, 0.4594], ["O", 0.9974, 0.5199, 0.8986], ["O", 0.6289, 0.8512, 0.7139], ["O", 0.0728, 0.9698, 0.8774], ["O", 0.3585, 0.0426, 0.8725], ["O", 0.0639, 0.8196, 0.7832], ["O", 0.2999, 0.8329, 0.8359], ["O", 0.6267, 0.1619, 0.7194], ["Hf", 0.2322, 0.9243, 0.8982], ["Hf", 0.8949, 0.8534, 0.5449], ["O", 0.3044, 0.5494, 0.6722], ["Al", 0.7234, 0.0967, 0.8924], ["O", 0.7617, 0.2789, 0.5709], ["Hf", 0.2919, 0.1731, 0.6443], ["Hf", 0.4227, 0.1751, 0.5438], ["O", 0.2525, 0.965, 0.7482], ["O", 0.4166, 0.2989, 0.6816], ["O", 0.8749, 0.407, 0.8316], ["O", 0.9899, 0.6816, 0.5491], ["Al", 0.4221, 0.4873, 0.5504], ["O", 0.8522, 0.4678, 0.7441], ["Hf", 0.8995, 0.5877, 0.5969], ["O", 0.474, 0.8794, 0.7692], ["O", 0.3948, 0.0241, 0.6777], ["O", 0.6267, 0.4146, 0.7257], ["O", 0.8505, 0.767, 0.8546], ["Hf", 0.2381, 0.8985, 0.6842], ["Hf", 0.5396, 0.0119, 0.7189], ["O", 0.8064, 0.2643, 0.4848], ["O", 0.1224, 0.127, 0.4677], ["Hf", 0.9479, 0.8245, 0.726], ["O", 0.2802, 0.2684, 0.5842], ["O", 0.5873, 0.0903, 0.573], ["O", 0.9783, 0.2961, 0.9658], ["Hf", 0.9836, 0.0002, 0.6356], ["O", 0.7161, 0.0357, 0.944], ["O", 0.08, 0.5857, 0.6247], ["O", 0.0537, 0.8767, 0.5867], ["Hf", 0.7304, 0.5514, 0.6998], ["O", 0.9675, 0.9606, 0.499], ["O", 0.2194, 0.5035, 0.9542], ["Hf", 0.6502, 0.4128, 0.5942], ["O", 0.1162, 0.7515, 0.6971], ["O", 0.9782, 0.0665, 0.7933], ["O", 0.7422, 0.5826, 0.8325], ["O", 0.4883, 0.1052, 0.7836], ["Hf", 0.957, 0.9092, 0.8331], ["O", 0.6352, 0.6225, 0.4644], ["Al", 0.5861, 0.2076, 0.8103], ["O", 0.6283, 0.6127, 0.9879], ["O", 0.8611, 0.9093, 0.6727], ["Hf", 0.4246, 0.6762, 0.6353], ["O", 0.22, 0.2039, 0.7135], ["Hf", 0.7037, 0.8236, 0.6535], ["Hf", 0.2703, 0.3835, 0.7111], ["Hf", 0.1906, 0.2927, 0.8292], ["O", 0.2355, 0.5403, 0.8506], ["O", 0.0465, 0.2692, 0.8671], ["O", 0.1087, 0.4918, 0.7161], ["Hf", 0.1682, 0.4121, 0.5959], ["O", 0.2713, 0.7749, 0.6199], ["O", 0.3529, 0.3025, 0.8623], ["Hf", 0.4002, 0.4792, 0.8257], ["O", 0.3806, 0.3691, 0.9924], ["O", 0.7811, 0.7842, 0.5007], ["O", 0.5784, 0.8258, 0.8492], ["O", 0.3699, 0.6295, 0.7817], ["Hf", 0.9067, 0.3644, 0.915], ["O", 0.9054, 0.1556, 0.6394], ["Hf", 0.1177, 0.1006, 0.7512], ["O", 0.0514, 0.9774, 0.7061], ["Hf", 0.153, 0.6196, 0.9144], ["O", 0.2761, 0.5442, 0.5694], ["O", 0.3764, 0.775, 0.6933], ["O", 0.8819, 0.8699, 0.9802], ["O", 0.474, 0.197, 0.9454], ["O", 0.5095, 0.7763, 0.9479], ["O", 0.2861, 0.3866, 0.7785], ["Al", 0.15, 0.6056, 0.6768], ["O", 0.5487, 0.3694, 0.8109], ["Al", 0.0071, 0.4459, 0.7581], ["O", 0.4866, 0.5768, 0.87], ["O", 0.2225, 0.1281, 0.8067], ["Al", 0.5756, 0.2912, 0.6938], ["O", 0.5037, 0.344, 0.5578], ["O", 0.6348, 0.0065, 0.6504], ["O", 0.5119, 0.5529, 0.5943], ["Hf", 0.4923, 0.7207, 0.7392], ["O", 0.968, 0.4678, 0.4868], ["O", 0.6396, 0.2845, 0.6413], ["Hf", 0.7189, 0.4346, 0.7918], ["O", 0.5302, 0.8257, 0.6165], ["O", 0.442, 0.0365, 0.5001], ["O", 0.2741, 0.967, 0.957], ["Al", 0.5113, 0.9877, 0.6102], ["Hf", 0.9272, 0.5938, 0.8458], ["O", 0.7742, 0.4984, 0.6395], ["O", 0.2361, 0.7694, 0.5102], ["Hf", 0.3573, 0.9893, 0.8041], ["Hf", 0.8749, 0.3726, 0.5277], ["O", 0.1266, 0.1287, 0.9908], ["O", 0.0469, 0.2944, 0.7775], ["O", 0.0774, 0.7204, 0.8598], ["O", 0.3122, 0.2542, 0.497], ["O", 0.2859, 0.7483, 0.9116], ["Hf", 0.7072, 0.7567, 0.8127], ["O", 0.8354, 0.9846, 0.587], ["O", 0.9984, 0.4044, 0.576], ["O", 0.8085, 0.2331, 0.8885], ["O", 0.5805, 0.6509, 0.6766], ["O", 0.3754, 0.0661, 0.5959], ["Hf", 0.7392, 0.1357, 0.6104], ["Hf", 0.8995, 0.2071, 0.828], ["O", 0.7844, 0.4558, 0.9473], ["O", 0.7759, 0.5078, 0.5542], ["O", 0.6441, 0.6324, 0.7631], ["O", 0.6246, 0.1306, 0.4605], ["O", 0.739, 0.2438, 0.7968], ["O", 0.4448, 0.5157, 0.4966], ["Hf", 0.1877, 0.693, 0.8084], ["Hf", 0.1623, 0.7335, 0.5679], ["O", 0.1716, 0.0348, 0.6427], ["O", 0.5829, 0.1522, 0.8658], ["O", 0.8204, 0.0324, 0.8516]]}, "structure_after_r2scan": {"lattice_angstrom": [[10.99, 0.0, 0.0], [0.0, 10.99, 0.0], [0.0, 0.0, 30.594]], "sites_fractional": [["Si", 0.0177, 0.0254, 0.4514], ["Si", 0.2313, 0.2233, 0.4497], ["Si", 0.0161, 0.5278, 0.441], ["Si", 0.2197, 0.7297, 0.4555], ["Si", 0.5048, 0.04, 0.4512], ["Si", 0.7317, 0.2183, 0.4428], ["Si", 0.5176, 0.538, 0.4498], ["Si", 0.7284, 0.7349, 0.4512], ["Ge", 0.1241, 0.3711, 0.4058], ["Si", 0.371, 0.1307, 0.4019], ["Ge", 0.122, 0.8764, 0.4089], ["Si", 0.3735, 0.639, 0.4073], ["Ge", 0.618, 0.3776, 0.4082], ["Si", 0.8776, 0.1194, 0.4019], ["Ge", 0.6112, 0.878, 0.4106], ["Si", 0.8722, 0.6398, 0.4028], ["Si", 0.9993, 0.2491, 0.3587], ["Ge", 0.2499, 0.997, 0.3592], ["Si", 0.0012, 0.7555, 0.3589], ["Ge", 0.2541, 0.5021, 0.3608], ["Si", 0.4988, 0.2535, 0.3589], ["Ge", 0.7463, 0.9935, 0.3598], ["Si", 0.4972, 0.754, 0.36], ["Ge", 0.75, 0.5011, 0.3601], ["Si", 0.1236, 0.1264, 0.3143], ["Si", 0.3764, 0.3736, 0.3143], ["Si", 0.1236, 0.6264, 0.3143], ["Si", 0.3764, 0.8736, 0.3143], ["Si", 0.6236, 0.1264, 0.3143], ["Si", 0.8764, 0.3736, 0.3143], ["Si", 0.6236, 0.6264, 0.3143], ["Si", 0.8764, 0.8736, 0.3143], ["Si", 0.9986, 0.0014, 0.2704], ["Si", 0.2514, 0.2486, 0.2704], ["Si", 0.9986, 0.5014, 0.2704], ["Si", 0.2514, 0.7486, 0.2704], ["Si", 0.4986, 0.0014, 0.2704], ["Si", 0.7514, 0.2486, 0.2704], ["Si", 0.4986, 0.5014, 0.2704], ["Si", 0.7514, 0.7486, 0.2704], ["Ge", 0.1236, 0.3736, 0.2255], ["Si", 0.3764, 0.1264, 0.2255], ["Ge", 0.1236, 0.8736, 0.2255], ["Si", 0.3764, 0.6264, 0.2255], ["Ge", 0.6236, 0.3736, 0.2255], ["Si", 0.8764, 0.1264, 0.2255], ["Ge", 0.6236, 0.8736, 0.2255], ["Si", 0.8764, 0.6264, 0.2255], ["Si", 0.9986, 0.2486, 0.1796], ["Ge", 0.2514, 0.0014, 0.1796], ["Si", 0.9986, 0.7486, 0.1796], ["Ge", 0.2514, 0.5014, 0.1796], ["Si", 0.4986, 0.2486, 0.1796], ["Ge", 0.7514, 0.0014, 0.1796], ["Si", 0.4986, 0.7486, 0.1796], ["Ge", 0.7514, 0.5014, 0.1796], ["Si", 0.1236, 0.1264, 0.1347], ["Si", 0.3764, 0.3736, 0.1347], ["Si", 0.1236, 0.6264, 0.1347], ["Si", 0.3764, 0.8736, 0.1347], ["Si", 0.6236, 0.1264, 0.1347], ["Si", 0.8764, 0.3736, 0.1347], ["Si", 0.6236, 0.6264, 0.1347], ["Si", 0.8764, 0.8736, 0.1347], ["Si", 0.9979, 0.9989, 0.0915], ["Si", 0.2552, 0.2459, 0.0925], ["Si", 0.9982, 0.5034, 0.0905], ["Si", 0.2517, 0.7479, 0.0904], ["Si", 0.5029, 0.9984, 0.0896], ["Si", 0.7507, 0.2463, 0.0891], ["Si", 0.5034, 0.4942, 0.0892], ["Si", 0.7544, 0.7487, 0.0897], ["Ge", 0.1246, 0.3703, 0.0502], ["Si", 0.379, 0.1242, 0.046], ["Ge", 0.1159, 0.8664, 0.0468], ["Si", 0.383, 0.6293, 0.0463], ["Ge", 0.6188, 0.3551, 0.0401], ["Si", 0.8771, 0.1218, 0.0452], ["Ge", 0.6292, 0.8744, 0.0433], ["Si", 0.8806, 0.6281, 0.0426], ["Si", 0.028, 0.2246, 0.0068], ["Ge", 0.2293, 0.0142, 0.0065], ["Si", 0.9791, 0.7743, 0.9966], ["Ge", 0.2711, 0.4795, 0.0073], ["Si", 0.4626, 0.2557, 0.9935], ["Ge", 0.7696, 0.986, 0.9945], ["Si", 0.5318, 0.7227, 0.0017], ["Ge", 0.7357, 0.5082, 0.0017], ["O", 0.1832, 0.357, 0.6467], ["Al", 0.4244, 0.1869, 0.8903], ["O", 0.8203, 0.7115, 0.6958], ["O", 0.8098, 0.8657, 0.7732], ["O", 0.0581, 0.726, 0.9548], ["O", 0.0239, 0.5789, 0.7917], ["O", 0.7928, 0.7519, 0.6024], ["Hf", 0.4654, 0.7334, 0.8952], ["O", 0.1252, 0.6154, 0.4589], ["O", 0.9881, 0.5258, 0.8983], ["O", 0.6089, 0.8649, 0.7115], ["O", 0.0578, 0.9749, 0.8755], ["O", 0.3435, 0.0519, 0.8708], ["O", 0.0444, 0.826, 0.7802], ["O", 0.2595, 0.859, 0.8276], ["O", 0.6178, 0.1713, 0.7166], ["Hf", 0.2193, 0.9276, 0.8943], ["Hf", 0.884, 0.8634, 0.5413], ["O", 0.2941, 0.567, 0.6728], ["Al", 0.7114, 0.1066, 0.8929], ["O", 0.7358, 0.291, 0.5667], ["Hf", 0.2786, 0.1827, 0.6422], ["Hf", 0.4075, 0.1786, 0.5408], ["O", 0.2309, 0.9855, 0.7473], ["O", 0.4054, 0.3076, 0.6801], ["O", 0.8603, 0.4173, 0.8303], ["O", 0.9714, 0.6877, 0.5457], ["Al", 0.4047, 0.4905, 0.5474], ["O", 0.8373, 0.4806, 0.7419], ["Hf", 0.8816, 0.5972, 0.594], ["O", 0.4554, 0.8946, 0.7687], ["O", 0.3746, 0.0422, 0.6809], ["O", 0.6128, 0.4257, 0.7236], ["O", 0.842, 0.7753, 0.8511], ["Hf", 0.221, 0.9166, 0.6859], ["Hf", 0.5234, 0.0265, 0.7186], ["O", 0.8139, 0.2515, 0.485], ["O", 0.1222, 0.1272, 0.4648], ["Hf", 0.9314, 0.8397, 0.7237], ["O", 0.2469, 0.2532, 0.578], ["O", 0.5808, 0.0961, 0.5673], ["O", 0.9767, 0.2948, 0.9643], ["Hf", 0.9709, 0.0094, 0.6317], ["O", 0.7133, 0.0393, 0.9436], ["O", 0.0644, 0.5938, 0.6203], ["O", 0.0414, 0.8813, 0.5841], ["Hf", 0.7136, 0.5646, 0.6983], ["O", 0.9645, 0.9644, 0.4963], ["O", 0.2192, 0.5155, 0.9541], ["Hf", 0.6315, 0.4237, 0.5926], ["O", 0.0987, 0.7644, 0.6927], ["O", 0.9631, 0.0793, 0.7917], ["O", 0.7306, 0.5933, 0.8303], ["O", 0.4761, 0.1203, 0.7815], ["Hf", 0.9404, 0.9237, 0.8309], ["O", 0.6376, 0.6203, 0.4618], ["Al", 0.5728, 0.2198, 0.81], ["O", 0.6246, 0.618, 0.985], ["O", 0.8467, 0.924, 0.6698], ["Hf", 0.4123, 0.6871, 0.6339], ["O", 0.1938, 0.223, 0.708], ["Hf", 0.6906, 0.8351, 0.652], ["Hf", 0.2608, 0.3984, 0.7078], ["Hf", 0.1781, 0.3195, 0.8288], ["O", 0.2163, 0.5216, 0.8476], ["O", 0.033, 0.2806, 0.8651], ["O", 0.0934, 0.5016, 0.7116], ["Hf", 0.1484, 0.4051, 0.5876], ["O", 0.2617, 0.7694, 0.6135], ["O", 0.3422, 0.306, 0.8603], ["Hf", 0.3889, 0.4904, 0.8241], ["O", 0.3816, 0.376, 0.9879], ["O", 0.7714, 0.7926, 0.4977], ["O", 0.5646, 0.82, 0.8514], ["O", 0.3547, 0.6448, 0.7828], ["Hf", 0.9001, 0.3688, 0.916], ["O", 0.8975, 0.1675, 0.6332], ["Hf", 0.0996, 0.1239, 0.7498], ["O", 0.0339, 0.9941, 0.7049], ["Hf", 0.1459, 0.6213, 0.9131], ["O", 0.2528, 0.5341, 0.5615], ["O", 0.3594, 0.7927, 0.6917], ["O", 0.8798, 0.8715, 0.9782], ["O", 0.4677, 0.1977, 0.9447], ["O", 0.4914, 0.782, 0.9551], ["O", 0.278, 0.3981, 0.7745], ["Al", 0.1359, 0.6167, 0.6723], ["O", 0.5365, 0.3813, 0.809], ["Al", 0.9934, 0.4592, 0.7543], ["O", 0.472, 0.5705, 0.8729], ["O", 0.2086, 0.1517, 0.8035], ["Al", 0.5645, 0.3008, 0.692], ["O", 0.4806, 0.3473, 0.5588], ["O", 0.6233, 0.018, 0.646], ["O", 0.4883, 0.5597, 0.5926], ["Hf", 0.475, 0.7377, 0.738], ["O", 0.9495, 0.4759, 0.484], ["O", 0.6282, 0.2942, 0.6393], ["Hf", 0.7068, 0.4444, 0.79], ["O", 0.5208, 0.8336, 0.6136], ["O", 0.4327, 0.0396, 0.4981], ["O", 0.2639, 0.9601, 0.9535], ["Al", 0.5091, 0.9936, 0.604], ["Hf", 0.916, 0.5996, 0.8452], ["O", 0.7544, 0.5117, 0.6378], ["O", 0.2281, 0.7691, 0.5082], ["Hf", 0.3369, 0.0106, 0.8026], ["Hf", 0.8534, 0.3834, 0.5244], ["O", 0.1266, 0.1297, 0.9877], ["O", 0.0305, 0.3096, 0.7753], ["O", 0.0692, 0.7194, 0.8584], ["O", 0.3071, 0.263, 0.4933], ["O", 0.2846, 0.7486, 0.9005], ["Hf", 0.6939, 0.7661, 0.8115], ["O", 0.8247, 0.9959, 0.5831], ["O", 0.9735, 0.408, 0.5729], ["O", 0.7968, 0.2424, 0.888], ["O", 0.5643, 0.6624, 0.6761], ["O", 0.3737, 0.0762, 0.5972], ["Hf", 0.7272, 0.1472, 0.6062], ["Hf", 0.8858, 0.2192, 0.8277], ["O", 0.7804, 0.4598, 0.9484], ["O", 0.7547, 0.5193, 0.5525], ["O", 0.6266, 0.6474, 0.762], ["O", 0.623, 0.1288, 0.4604], ["O", 0.7256, 0.2548, 0.7954], ["O", 0.4484, 0.5182, 0.4955], ["Hf", 0.1704, 0.7073, 0.8056], ["Hf", 0.1458, 0.7344, 0.5645], ["O", 0.1593, 0.0424, 0.6404], ["O", 0.5713, 0.1608, 0.8648], ["O", 0.8053, 0.0428, 0.8505]]}, "definitions": "The barrier for holes is the channel's valence edge less the insulator's, and that for electrons is the insulator's conduction edge less the channel's. By our own rule, the glass's valence edge passes over one filled level for every 20 anions, which in oxides usually puts it 0.2 to 0.7 eV under the highest, and with nitrogen can put it further. Its conduction edge passes over up to as many empty levels that are spread over fewer than ten atoms.", "run_times": ["r²SCAN and HSE06 on the channel's crystal in our DFT code (8 atoms): 120 s on 16 vCPUs (Intel Xeon).", "melt, quench and vibrations of the glass with PET-MAD, 6 runs (116 atoms): 1,861 to 2,797 s each on 4 vCPUs (AMD EPYC).", "r²SCAN relaxation of the glass in our DFT code, 6 runs (116 atoms): 190 to 754 s each on 16 vCPUs (AMD EPYC, Intel Xeon).", "levels of the glass in our DFT code, once with HSE06 and twice with dielectric-dependent PBE0, 6 runs (116 atoms): 586 to 992 s each on 16 vCPUs (AMD EPYC, Intel Xeon).", "melt and quench of the insulator on the channel with PET-MAD, 10 runs (220 atoms): 552 to 1,518 s each on 16 vCPUs (AMD EPYC, Intel Xeon).", "r²SCAN relaxation of the stack in our DFT code, 10 runs (220 atoms): 154 to 469 s each on 16 vCPUs (AMD EPYC, Intel Xeon)."]}